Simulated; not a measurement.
{"formula": "Ba4Sc3O10", "space_group": "I4/mmm", "property": "magnetic moments under pressure", "method": {"name": "r²SCAN, from cells of slightly less and more volume with the shape and atoms relaxed, at 0 K", "program": "dft", "known_error": "In our tests of r²SCAN on three strongly magnetic metals, the net moment's fall with pressure was within 12% of the measured one in two of them, but three times too small in YFe₂, and in 29 crystals whose d ln m/d ln V was 1 or more, another meta-GGA found no magnetic order in half, and typically differed by a factor of two in the rest."}, "notes": ["The remaining notes are on the crystal's structure and ground state.", "Without a U, r²SCAN can turn an insulating oxide or halide with moments into a metal.", "r²SCAN can give a metal moments that are too large, or that the real one lacks, and can choose the wrong order."], "caution": "The crystal's structure or ground state is in some doubt; see the notes after the results.", "structure": {"cell": {"a": 4.181, "c": 29.993}, "sites": [["Ba", "4e", 0, 0, 0.2984], ["Ba", "4e", 0, 0, 0.4311], ["Sc", "2a", 0, 0, 0], ["Sc", "4e", 0, 0, 0.1392], ["O", "4c", 0, 0.5, 0], ["O", "4e", 0, 0, 0.0698], ["O", "4e", 0, 0, 0.2098], ["O", "8g", 0, 0.5, 0.1392]], "relaxed_in": "r²SCAN", "starting_structure": "a calculated one from the Alexandria database"}, "values": {"log_moment_slope_with_log_volume": 0.27, "hydrostatic_bulk_modulus_GPa": 111}, "ground_state": {"method": "r²SCAN", "program": "dft", "energy_above_hull_meV_per_atom": 91, "magnetic_order": "ferromagnetic", "kind_of_order_is_decided_in_this_method": false}, "notes_on_the_results": {"notes": ["With 2% less and more volume (steps of 0.02 in ln V), and the shape and atoms relaxed, in the same magnetic order, the pressure changes by +2.33 and −2.12 GPa, which is a bulk modulus of 111 GPa. Each 1% of volume changes a by 0.33% and c by 0.34%.", "The integral of the spin density's size, which is 0.21 μB per atom, changes by −0.53% when squeezed and by +0.53% when stretched, so d ln m/d ln V is 0.27. The net moment doesn't change.", "The remaining notes are on the crystal's structure and ground state.", "The magnetic order is undecided, since the lowest states are too close to rank with confidence."]}, "run_times": {"this_property": ["r²SCAN relaxation in a fixed cell, 5 runs (17 atoms, 324 k-points, spin-polarised): from 26 s (2 steps) to 47 s (4 steps) on 16 vCPUs (AMD EPYC), summing to 2.9 min."]}}